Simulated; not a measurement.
{"material": "amorphous La₀.₈Sr₀.₂O₁.₄ on GaN", "family": "amorphous insulators on GaN and silicon carbide", "design": {"channel": "GaN", "host": "La", "guest": "Sr", "share": 0.2, "nitrogen": 0}, "what": "one cell of amorphous La₀.₈Sr₀.₂O₁.₄", "formula": "La32Sr8O56", "method": "Quenched from the melt with the learned potential PET-MAD, which also gave the vibrations, and relaxed with its cell in r²SCAN (our DFT code). The gap with vibrations is from one snapshot, so its difference from the gap at rest is noisy. A gap is at Γ. It passes over one filled level for every 20 anions, and up to as many empty ones that are spread over fewer than ten atoms. The optical permittivity is from r²SCAN in VASP.", "check_against_measurements": {"summary": "Barriers for holes were compared with 18 photoemission values from three groups, mostly of simple oxides on GaN. A change of insulator within one group's values was 0.63 eV off, against 1.03 eV for predicting no change, but among the metal oxides alone it was hardly better than predicting no change. Barriers for electrons failed the same check (1.6 eV off, no better than no change), and oxynitrides, the interface's own dipole and the other properties are unchecked.", "properties": {"barrier for holes": {"bar": "missed, with an error in a change of 0.63 eV, where 0.5 was allowed and predicting no change gives 1.03", "least_change_taken_as_resolved": "0.65 eV"}}, "failed": {"barrier for electrons": "an error in a change of 1.63 eV, against a bar of 0.50 and 1.60 for predicting no change"}}, "known_limit": "Against 12 measured cases on GaN and SiC, ten of this method's conduction edges were within about 0.8 eV, as often high as low. MgO's was about 3 eV too low, and that of an oxide of Al and Ti 1.5 eV too high. So a change in the barrier for electrons between insulators was no better than predicting none.", "caveats": ["By our own rule, a cell is partly crystallised if its cations' strongest Bragg peak is over half a perfect crystal's. Glassy ones have 0.15 to 0.4 of it, and some lie between.", "The hybrid's gaps of these glasses can miss those of real films by about 2 eV either way. Silica's is 9.9 eV against a measured 8.9 (Afanas'ev and Stesmans, 2000), and MgO's barriers on GaN are 2.3 eV for holes and 0.1 for electrons, against a measured 1.2 and 2.8 (Supardan and colleagues, 2019)."], "quench_ps": 13.8, "partly_crystallised": false, "density_g_cm3": 5.426, "optical_permittivity_zz": 3.831, "gap_ev": {"r2scan": 3.296, "hse06": 4.253, "dielectric_dependent_pbe0": 5.077, "dielectric_dependent_pbe0_with_vibrations": 4.907}, "cations": {"La": {"anions_around": 5.719, "median_bond_angstrom": 2.424}, "Sr": {"anions_around": 5.625, "median_bond_angstrom": 2.532}}, "largest_force_left_ev_angstrom": 0.043, "structure_from_learned_potential": {"lattice_angstrom": [[12.224, 0.0, 0.0], [0.0, 12.224, 0.0], [0.0, 0.0, 12.224]], "sites_fractional": [["La", 0.7094, 0.8609, 0.6088], ["O", 0.5345, 0.8254, 0.6605], ["O", 0.5931, 0.0899, 0.2131], ["Sr", 0.2116, 0.0815, 0.1083], ["La", 0.1659, 0.1105, 0.6787], ["La", 0.1325, 0.5032, 0.3223], ["La", 0.4648, 0.2336, 0.1674], ["La", 0.4901, 0.9441, 0.1338], ["O", 0.6234, 0.5236, 0.7636], ["O", 0.5311, 0.5674, 0.5013], ["O", 0.991, 0.7769, 0.5628], ["La", 0.9691, 0.8998, 0.0683], ["O", 0.1079, 0.5013, 0.6797], ["Sr", 0.7479, 0.153, 0.115], ["O", 0.0077, 0.2109, 0.7174], ["La", 0.7431, 0.9955, 0.8934], ["La", 0.4071, 0.1457, 0.9035], ["O", 0.9466, 0.9753, 0.8888], ["La", 0.6704, 0.3474, 0.8937], ["Sr", 0.844, 0.3367, 0.4277], ["O", 0.7837, 0.0043, 0.5073], ["O", 0.6582, 0.562, 0.0286], ["Sr", 0.6272, 0.1383, 0.3987], ["O", 0.8223, 0.1672, 0.3128], ["Sr", 0.3753, 0.6894, 0.3655], ["La", 0.942, 0.5924, 0.5722], ["O", 0.2842, 0.2298, 0.5859], ["O", 0.8323, 0.4612, 0.8983], ["La", 0.3443, 0.9008, 0.6098], ["La", 0.4723, 0.6147, 0.0774], ["La", 0.6889, 0.4461, 0.181], ["O", 0.1088, 0.7543, 0.8949], ["Sr", 0.5009, 0.877, 0.8535], ["O", 0.5673, 0.7899, 0.0214], ["La", 0.7574, 0.6351, 0.8517], ["La", 0.6631, 0.4436, 0.5998], ["O", 0.7874, 0.9458, 0.1057], ["La", 0.9826, 0.8169, 0.7629], ["O", 0.6998, 0.8188, 0.3188], ["O", 0.7781, 0.8271, 0.7828], ["La", 0.2241, 0.9102, 0.8859], ["O", 0.1847, 0.1081, 0.8726], ["O", 0.8465, 0.409, 0.6225], ["O", 0.574, 0.0453, 0.9682], ["O", 0.9881, 0.4681, 0.4263], ["La", 0.2525, 0.4183, 0.595], ["La", 0.9707, 0.4125, 0.7771], ["O", 0.1596, 0.3324, 0.2293], ["O", 0.7554, 0.6482, 0.5645], ["O", 0.4633, 0.0429, 0.5024], ["O", 0.8027, 0.5962, 0.2202], ["O", 0.3435, 0.5135, 0.719], ["La", 0.4659, 0.6456, 0.6617], ["O", 0.9275, 0.625, 0.761], ["La", 0.7247, 0.7476, 0.1264], ["La", 0.3251, 0.1296, 0.4116], ["O", 0.3871, 0.0292, 0.7521], ["O", 0.8714, 0.7148, 0.0122], ["O", 0.3784, 0.7562, 0.1732], ["O", 0.6696, 0.2474, 0.5684], ["O", 0.6736, 0.0288, 0.7185], ["O", 0.3584, 0.0736, 0.2323], ["O", 0.9875, 0.8978, 0.2867], ["O", 0.8007, 0.1855, 0.8886], ["O", 0.6212, 0.3003, 0.0661], ["La", 0.22, 0.6166, 0.825], ["O", 0.3416, 0.7645, 0.8007], ["La", 0.9298, 0.5236, 0.0636], ["La", 0.8212, 0.9682, 0.3233], ["La", 0.6925, 0.6409, 0.3849], ["O", 0.8579, 0.3665, 0.1476], ["La", 0.1015, 0.8445, 0.4261], ["O", 0.32, 0.2391, 0.0408], ["O", 0.468, 0.2574, 0.3601], ["O", 0.3339, 0.7333, 0.5463], ["La", 0.0011, 0.1697, 0.9156], ["O", 0.156, 0.8971, 0.075], ["O", 0.2912, 0.5848, 0.0001], ["La", 0.4693, 0.4442, 0.3596], ["O", 0.2131, 0.9925, 0.4874], ["O", 0.5285, 0.2599, 0.8013], ["O", 0.682, 0.4331, 0.3834], ["Sr", 0.8221, 0.15, 0.6514], ["O", 0.4175, 0.4309, 0.1712], ["O", 0.1003, 0.5525, 0.1388], ["La", 0.2011, 0.7218, 0.1242], ["O", 0.0043, 0.1033, 0.0916], ["O", 0.1794, 0.7031, 0.32], ["La", 0.2257, 0.4038, 0.0651], ["O", 0.0622, 0.3764, 0.9502], ["O", 0.5505, 0.6008, 0.2573], ["Sr", 0.9864, 0.2427, 0.2206], ["O", 0.3652, 0.9801, 0.9975], ["O", 0.2966, 0.4928, 0.4244], ["La", 0.5313, 0.1396, 0.6562], ["O", 0.1498, 0.923, 0.7082]]}, "structure_after_r2scan": {"lattice_angstrom": [[12.491, 0.093, -0.391], [0.093, 11.478, -0.251], [-0.391, -0.251, 12.914]], "sites_fractional": [["La", 0.6413, 0.9127, 0.5901], ["O", 0.525, 0.8203, 0.7043], ["O", 0.5823, 0.073, 0.2326], ["Sr", 0.2049, 0.0867, 0.1107], ["La", 0.1823, 0.1521, 0.7346], ["La", 0.172, 0.4734, 0.3023], ["La", 0.4443, 0.2305, 0.1987], ["La", 0.4698, 0.9146, 0.1724], ["O", 0.6445, 0.5409, 0.7508], ["O", 0.5647, 0.6057, 0.4997], ["O", 0.0081, 0.7987, 0.5464], ["La", 0.9598, 0.894, 0.0359], ["O", 0.1163, 0.5042, 0.6852], ["Sr", 0.7089, 0.1151, 0.1068], ["O", 0.0057, 0.2137, 0.7399], ["La", 0.7363, 0.0144, 0.8469], ["La", 0.4497, 0.1468, 0.9377], ["O", 0.9281, 0.9792, 0.8755], ["La", 0.6734, 0.3799, 0.8967], ["Sr", 0.8832, 0.3624, 0.4171], ["O", 0.7512, 0.034, 0.494], ["O", 0.6487, 0.5195, 0.0327], ["Sr", 0.6385, 0.1924, 0.4101], ["O", 0.8002, 0.1963, 0.2905], ["Sr", 0.3421, 0.7264, 0.4037], ["La", 0.9969, 0.6002, 0.5524], ["O", 0.2918, 0.2222, 0.5874], ["O", 0.8406, 0.4814, 0.8765], ["La", 0.3381, 0.9005, 0.6478], ["La", 0.4697, 0.5803, 0.0985], ["La", 0.7092, 0.4017, 0.1838], ["O", 0.0952, 0.7615, 0.846], ["Sr", 0.4952, 0.8491, 0.8973], ["O", 0.548, 0.7626, 0.06], ["La", 0.7803, 0.6657, 0.819], ["La", 0.7052, 0.4652, 0.585], ["O", 0.8077, 0.9257, 0.1311], ["La", 0.9836, 0.8529, 0.7263], ["O", 0.7029, 0.8135, 0.2985], ["O", 0.7797, 0.8563, 0.7262], ["La", 0.2169, 0.9168, 0.8984], ["O", 0.1634, 0.119, 0.9084], ["O", 0.8661, 0.363, 0.6011], ["O", 0.6023, 0.0192, 0.9609], ["O", 0.072, 0.4396, 0.4432], ["La", 0.2438, 0.422, 0.5762], ["La", 0.9702, 0.4203, 0.7609], ["O", 0.1466, 0.297, 0.1992], ["O", 0.8359, 0.5623, 0.4751], ["O", 0.4728, 0.0211, 0.5399], ["O", 0.8124, 0.5718, 0.2107], ["O", 0.347, 0.4971, 0.7149], ["La", 0.4754, 0.6284, 0.6663], ["O", 0.9063, 0.6249, 0.7062], ["La", 0.7268, 0.7324, 0.12], ["La", 0.3398, 0.1024, 0.4297], ["O", 0.3714, 0.0678, 0.7786], ["O", 0.8569, 0.71, 0.9944], ["O", 0.3817, 0.7397, 0.2126], ["O", 0.6329, 0.2872, 0.5901], ["O", 0.6451, 0.0673, 0.6995], ["O", 0.3466, 0.0612, 0.2488], ["O", 0.9902, 0.0038, 0.3244], ["O", 0.7906, 0.207, 0.8536], ["O", 0.5813, 0.2779, 0.0834], ["La", 0.23, 0.6106, 0.8213], ["O", 0.33, 0.7753, 0.8156], ["La", 0.9283, 0.5078, 0.0471], ["La", 0.8046, 0.9856, 0.323], ["La", 0.7047, 0.6353, 0.367], ["O", 0.8569, 0.3303, 0.0887], ["La", 0.091, 0.8689, 0.4088], ["O", 0.3322, 0.2341, 0.0526], ["O", 0.4515, 0.2599, 0.3838], ["O", 0.3329, 0.7176, 0.5848], ["La", 0.9754, 0.1895, 0.9252], ["O", 0.1474, 0.8771, 0.0697], ["O", 0.29, 0.5763, 0.0014], ["La", 0.4781, 0.4602, 0.3721], ["O", 0.2587, 0.9267, 0.464], ["O", 0.5261, 0.2748, 0.8308], ["O", 0.679, 0.4019, 0.3848], ["Sr", 0.809, 0.175, 0.6495], ["O", 0.3606, 0.4451, 0.2092], ["O", 0.101, 0.5419, 0.1345], ["La", 0.2096, 0.7095, 0.139], ["O", 0.0021, 0.0874, 0.0736], ["O", 0.1643, 0.7037, 0.3185], ["La", 0.2127, 0.3914, 0.0504], ["O", 0.0567, 0.3929, 0.9345], ["O", 0.5758, 0.5543, 0.2464], ["Sr", 0.978, 0.196, 0.2205], ["O", 0.375, 0.9644, 0.0151], ["O", 0.3125, 0.5082, 0.4353], ["La", 0.4938, 0.1945, 0.6675], ["O", 0.1552, 0.9591, 0.7137]]}, "run_times": ["r²SCAN and HSE06 on the channel's crystal in our DFT code (4 atoms): 11 s on 16 vCPUs (Intel Xeon).", "melt, quench and vibrations of the glass with PET-MAD, 6 runs (96 atoms): 636 to 1,810 s each on 4 vCPUs (AMD EPYC, Intel Xeon).", "r²SCAN relaxation of the glass in our DFT code, 6 runs (96 atoms): 175 to 1,143 s each on 16 vCPUs (Intel Xeon).", "levels of the glass in our DFT code, once with HSE06 and twice with dielectric-dependent PBE0, 6 runs (96 atoms): 514 to 843 s each on 16 vCPUs (Intel Xeon).", "melt and quench of the insulator on the channel with PET-MAD, 10 runs (273 atoms): 1,053 to 2,240 s each on 16 vCPUs (AMD EPYC).", "r²SCAN relaxation of the stack in our DFT code, 10 runs (363 atoms): 537 to 1,832 s each on 16 vCPUs (AMD EPYC, Intel Xeon)."]}